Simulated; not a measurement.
{"formula": "IrS2", "space_group": "Pnma", "property": "an insulator's quasiparticle gap, as photoemission measures it", "method": {"name": "G₀W₀, starting from the crystal as relaxed in r²SCAN", "program": "dft", "settings": {"start": "r²SCAN"}, "as_run": ["G₀W₀ from r²SCAN, by the DFT code, on the structure that r²SCAN relaxed in the DFT code, with the screening's full dependence on frequency and without spin–orbit coupling or phonons."], "by_quantity": ["band gap, least direct gap: G₀W₀ from r²SCAN"], "in_general": "One step of many-body perturbation theory corrects a starting functional's band edges for screened exchange and correlation. Excitons, phonons and spin–orbit coupling, which usually lower absorption edges, are left out. Started from r²SCAN it averaged 0.1 eV above 24 simple solids' measured gaps, and started from HSE06 0.3, scattering by 0.2. Those tests extrapolated the basis, where this calculation takes the DFT code's correction for it, and their errors needn't hold where compact d or f levels form a band edge. The DFT code calculates the quasiparticle levels. Our own scripts extrapolate them in k-points, apply the DFT code's correction for the incomplete basis, interpolate the corrections onto the crystal's denser bands, and for heavy atoms may estimate spin–orbit coupling from its effect in r²SCAN."}, "notes": ["G₀W₀ from r²SCAN, by the DFT code, on the structure that r²SCAN relaxed in the DFT code, with the screening's full dependence on frequency and without spin–orbit coupling or phonons."], "caution": "Some of these results are doubtful; see the notes after them.", "values": {"band_gap_by_G₀W₀_from_r²SCAN_in_eV": 1.01, "least_direct_gap_by_G₀W₀_from_r²SCAN_in_eV": 1.08, "excess_of_the_least_direct_gap_over_the_band_gap_by_G₀W₀_from_r²SCAN_in_eV": 0.06}, "structure": {"cell": {"a": 19.947, "b": 3.58, "c": 5.655}, "sites": [["Ir", "4c", 0.0773, 0.25, 0.0733], ["Ir", "4c", 0.3039, 0.25, 0.0588], ["S", "4c", 0.1236, 0.25, 0.4531], ["S", "4c", 0.2633, 0.25, 0.6793], ["S", "4c", 0.3591, 0.25, 0.4366], ["S", "4c", 0.4914, 0.25, 0.7232]], "relaxed_in": "r²SCAN", "starting_structure": "a measured one from the Crystallography Open Database"}, "notes_on_the_results": {"notes": ["Band gap by G₀W₀: 1.01 eV, indirect, from a point near k = (0, 0.14, 0.17) to Γ. The least direct gap is 1.08 eV, at Γ. Here k is in the reciprocal axes of the conventional cell.", "In r²SCAN, G₀W₀'s two edge states lie 0.65 eV apart. With bare exact exchange in place of r²SCAN's exchange and correlation they would lie 5.9 eV apart, so screening takes back 4.9 eV. The quasiparticles' weights Z are 0.75 at the top and 0.76 at the bottom.", "Convergence: 30 k-points, with the screening and the empty bands cut off at 100 eV, give an unconverged 0.98 eV between the final edge states. Extrapolating the mesh, from 18 and 30 points, changes that by +0.02 eV. The DFT code's own correction for the incomplete basis, taken from two further runs on that finer mesh, one without it and one with it and with the program's own choice of bands and screening cutoff, changes those states' separation by +0.01 eV. An edge lies between the mesh's points, where the correction is interpolated. The numerical error is about ±0.25 eV, mostly from the basis. That error's share from the basis isn't measured for this crystal, but is taken as 40% of the correction, and at least 0.25 eV.", "The compact d levels of Ir converge very slowly with the basis in GW, so where they form a band edge, the gap rests on the DFT code's correction for that basis, and may be off by a few tenths of an eV. But its accuracy isn't established for Ir, where the error may be larger. Spin–orbit coupling changes r²SCAN's gap by under 0.02 eV."], "on_the_method": {"caveats": ["The compact d levels of Ir converge very slowly with the basis in GW, so where they form a band edge, the gap rests on the DFT code's correction for that basis, and may be off by a few tenths of an eV. But its accuracy isn't established for Ir, where the error may be larger.", "An edge lies between the mesh's points, where the correction is interpolated. The numerical error is about ±0.25 eV, mostly from the basis. That error's share from the basis isn't measured for this crystal, but is taken as 40% of the correction, and at least 0.25 eV."], "uncertainty_of_the_calculation": {"band gap": "0.25 eV"}}}, "run_times": {"this_calculation": ["G₀W₀@r²SCAN quasiparticle energies with their ground state (24 atoms, 18 k-points, 1,033 bands, 100 eV screening cutoff): 20 min on 16 vCPUs (AMD EPYC).", "G₀W₀@r²SCAN quasiparticle energies with their ground state (24 atoms, 30 k-points, 1,033 bands, 100 eV screening cutoff): 21 min on 60 vCPUs (AMD EPYC).", "G₀W₀@r²SCAN quasiparticle energies without the basis correction, with their ground state (24 atoms, 30 k-points, 1,033 bands, 100 eV screening cutoff): 83 s on 16 vCPUs (Intel Xeon).", "G₀W₀@r²SCAN quasiparticle energies with the basis correction, with their ground state (24 atoms, 30 k-points, 645 bands, 100 eV screening cutoff): 73 s on 16 vCPUs (Intel Xeon).", "r²SCAN single point with band energies (24 atoms, 56 k-points, bands at 13 k-points): 9 s on 16 vCPUs (AMD EPYC).", "r²SCAN single point with band energies (24 atoms, 56 k-points, bands at 5 k-points): 30 s on 4 vCPUs (Intel Xeon).", "r²SCAN+SOC single point with band energies (24 atoms, 36 k-points, with a search for the band edges over many further k-points): 14 min on 16 vCPUs (AMD EPYC).", "Together these used 31 vCPU-hours."]}}